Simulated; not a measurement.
{"formula": "LiLa2Ni4Si3", "space_group": "P-4m2", "property": "Bader charges", "method": {"name": "r²SCAN, with Bader's analysis of the density", "program": "our DFT code", "known_error": "In our tests on over 100 crystals, our DFT code's and VASP's mean charges of an element differed by 0.01 e in the median, and by about 0.3 e at most, in perchlorates, where our DFT code's match a calculation with all the electrons."}, "notes": ["Sites are numbered by element in the order of the structure's list, and are given only where an element's atoms differ by 0.05 e or more.", "A Bader charge is not an oxidation state: in a salt it's usually smaller, and in an alloy it also counts how the atoms share the space.", "Our own script averages the atoms' charges, and gives any maximum of the density on a bond between two like atoms of a non-metal or metalloid to those atoms.", "Electrons between the atoms, as in an electride, count as an atom's unless the density has a maximum there."], "values": {"mean_charges_e": {"Li": 0.83, "La": 1.48, "Ni": -0.68, "Si": -0.36}, "charges_of_unlike_sites_e": {"Ni1": -0.49, "Ni2": -0.52, "Ni3": -0.85, "Si1": -0.65, "Si2": -0.22}, "mean_basin_volumes_Å3": {"Li": 3.2, "La": 20.5, "Ni": 16.3, "Si": 17.4}}, "structure": {"cell": {"a": 4.099, "c": 9.611}, "sites": [["Li", "1a", 0, 0, 0], ["La", "2g", 0, 0.5, 0.2499], ["Ni", "1c", 0.5, 0.5, 0.5], ["Ni", "1d", 0, 0, 0.5], ["Ni", "2g", 0, 0.5, 0.8686], ["Si", "1b", 0.5, 0.5, 0], ["Si", "2g", 0, 0.5, 0.6212]], "relaxed_in": "r²SCAN", "starting_structure": "a calculated one from the Alexandria database"}, "ground_state": {"method": "r²SCAN", "program": "our DFT code", "energy_above_hull_meV_per_atom": 18, "magnetic_order": "none"}, "run_times": {"this_property": ["Our DFT code, r²SCAN single point with Bader charges (10 atoms, 576 k-points): 38 s on 4 vCPUs (Intel Xeon)."]}}